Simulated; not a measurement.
{"material": "amorphous Sc₀.₅Si₀.₅O₁.₀₇N₀.₄₆ on GaN", "family": "amorphous insulators on GaN and silicon carbide", "design": {"channel": "GaN", "host": "Si", "guest": "Sc", "share": 0.5, "nitrogen": 0.3}, "what": "one cell of amorphous Sc₀.₅Si₀.₅O₁.₀₇N₀.₄₆", "formula": "Sc23N21O49Si23", "method": "Quenched from the melt with the learned potential PET-MAD, which also gave the vibrations, and relaxed with its cell in r²SCAN (our DFT code). The gap with vibrations is from one snapshot, so its difference from the gap at rest is noisy. A gap is at Γ. It passes over one filled level for every 20 anions, and up to as many empty ones that are spread over fewer than ten atoms. The optical permittivity is from r²SCAN in VASP.", "check_against_measurements": {"summary": "Barriers for holes were compared with 18 photoemission values from three groups, mostly of simple oxides on GaN. A change of insulator within one group's values was 0.63 eV off, against 1.03 eV for predicting no change, but among the metal oxides alone it was hardly better than predicting no change. Barriers for electrons failed the same check (1.6 eV off, no better than no change), and oxynitrides, the interface's own dipole and the other properties are unchecked.", "properties": {"barrier for holes": {"bar": "missed, with an error in a change of 0.63 eV, where 0.5 was allowed and predicting no change gives 1.03", "least_change_taken_as_resolved": "0.65 eV"}}, "failed": {"barrier for electrons": "an error in a change of 1.63 eV, against a bar of 0.50 and 1.60 for predicting no change"}}, "known_limit": "Against 12 measured cases on GaN and SiC, ten of this method's conduction edges were within about 0.8 eV, as often high as low. MgO's was about 3 eV too low, and that of an oxide of Al and Ti 1.5 eV too high. So a change in the barrier for electrons between insulators was no better than predicting none.", "caveats": ["By our own rule, a cell is partly crystallised if its cations' strongest Bragg peak is over half a perfect crystal's. Glassy ones have 0.15 to 0.4 of it, and some lie between.", "The hybrid's gaps of these glasses can miss those of real films by about 2 eV either way. Silica's is 9.9 eV against a measured 8.9 (Afanas'ev and Stesmans, 2000), and MgO's barriers on GaN are 2.3 eV for holes and 0.1 for electrons, against a measured 1.2 and 2.8 (Supardan and colleagues, 2019)."], "quench_ps": 14.1, "partly_crystallised": false, "density_g_cm3": 3.042, "optical_permittivity_zz": 3.591, "gap_ev": {"r2scan": 3.747, "hse06": 4.818, "dielectric_dependent_pbe0": 5.853, "dielectric_dependent_pbe0_with_vibrations": 5.612}, "cations": {"Sc": {"anions_around": 5.87, "median_bond_angstrom": 2.167}, "Si": {"anions_around": 4.0, "median_bond_angstrom": 1.672}}, "largest_force_left_ev_angstrom": 0.027, "structure_from_learned_potential": {"lattice_angstrom": [[11.498, 0.0, 0.0], [0.0, 11.498, 0.0], [0.0, 0.0, 11.498]], "sites_fractional": [["N", 0.3112, 0.9061, 0.0735], ["O", 0.1536, 0.3902, 0.1465], ["O", 0.3838, 0.7554, 0.6051], ["N", 0.5857, 0.1576, 0.7379], ["Sc", 0.6646, 0.4968, 0.5267], ["Sc", 0.3162, 0.8996, 0.8524], ["Sc", 0.2191, 0.3038, 0.3033], ["Sc", 0.9234, 0.1637, 0.5796], ["N", 0.2183, 0.342, 0.9265], ["Si", 0.3539, 0.8927, 0.6021], ["O", 0.0494, 0.0718, 0.4834], ["Si", 0.2472, 0.0386, 0.0455], ["Si", 0.4632, 0.8976, 0.0749], ["O", 0.1509, 0.5731, 0.0302], ["Sc", 0.2067, 0.8066, 0.3709], ["Si", 0.9985, 0.8464, 0.9385], ["Sc", 0.3623, 0.4601, 0.6596], ["O", 0.405, 0.5228, 0.8214], ["O", 0.4928, 0.553, 0.5619], ["Sc", 0.7126, 0.9116, 0.1933], ["O", 0.548, 0.0143, 0.0996], ["Sc", 0.0126, 0.9823, 0.1836], ["O", 0.7264, 0.8105, 0.8289], ["Sc", 0.0754, 0.0733, 0.8612], ["O", 0.3051, 0.723, 0.8933], ["O", 0.5114, 0.716, 0.7944], ["Sc", 0.4206, 0.3663, 0.927], ["Si", 0.1478, 0.5469, 0.4688], ["O", 0.3544, 0.4677, 0.0592], ["O", 0.386, 0.7042, 0.3787], ["N", 0.7809, 0.6161, 0.4556], ["O", 0.9215, 0.96, 0.9025], ["O", 0.9308, 0.7328, 0.8808], ["Sc", 0.1947, 0.7503, 0.0385], ["O", 0.1889, 0.3937, 0.6814], ["O", 0.9473, 0.6089, 0.1975], ["N", 0.2569, 0.1586, 0.4064], ["O", 0.5854, 0.7667, 0.4691], ["O", 0.8449, 0.0128, 0.1461], ["Si", 0.9065, 0.735, 0.1509], ["Si", 0.7134, 0.7335, 0.5161], ["Si", 0.7351, 0.9711, 0.4771], ["O", 0.4812, 0.9065, 0.9294], ["Si", 0.6264, 0.2977, 0.0767], ["N", 0.6291, 0.437, 0.0184], ["O", 0.7855, 0.1093, 0.4788], ["O", 0.4366, 0.0431, 0.2977], ["N", 0.6636, 0.9617, 0.3496], ["Si", 0.2185, 0.4476, 0.028], ["O", 0.2778, 0.0604, 0.9049], ["Si", 0.3769, 0.0759, 0.4231], ["Sc", 0.8389, 0.1093, 0.0041], ["Si", 0.2241, 0.295, 0.7865], ["O", 0.7134, 0.0381, 0.9067], ["N", 0.5167, 0.8022, 0.1796], ["O", 0.2869, 0.1563, 0.1181], ["O", 0.4464, 0.9705, 0.6826], ["O", 0.6471, 0.3903, 0.7812], ["Si", 0.5414, 0.0691, 0.6306], ["Sc", 0.6298, 0.6043, 0.0851], ["O", 0.4811, 0.6489, 0.0119], ["Si", 0.7077, 0.4544, 0.8951], ["O", 0.0474, 0.5283, 0.5686], ["Sc", 0.0945, 0.2267, 0.0821], ["O", 0.3792, 0.3718, 0.2959], ["O", 0.1279, 0.8628, 0.8862], ["N", 0.8229, 0.2184, 0.7457], ["O", 0.0025, 0.308, 0.5518], ["Si", 0.7975, 0.7199, 0.9241], ["O", 0.1001, 0.65, 0.3796], ["N", 0.1005, 0.0472, 0.0445], ["N", 0.5819, 0.2838, 0.2212], ["Si", 0.3959, 0.6476, 0.5116], ["Sc", 0.0828, 0.9452, 0.5986], ["O", 0.5856, 0.3985, 0.4062], ["O", 0.6869, 0.3151, 0.5755], ["Sc", 0.5495, 0.0803, 0.9096], ["O", 0.987, 0.3959, 0.762], ["N", 0.0709, 0.173, 0.2554], ["O", 0.7493, 0.235, 0.0643], ["O", 0.3651, 0.3056, 0.7575], ["Sc", 0.9242, 0.7287, 0.4209], ["Sc", 0.1066, 0.5561, 0.2192], ["Si", 0.6474, 0.7004, 0.7771], ["Sc", 0.5041, 0.8714, 0.3555], ["Sc", 0.4083, 0.6548, 0.2025], ["Sc", 0.7916, 0.9913, 0.7645], ["N", 0.9774, 0.2135, 0.9347], ["N", 0.7103, 0.6054, 0.877], ["N", 0.4957, 0.129, 0.5033], ["Si", 0.1298, 0.0936, 0.365], ["Sc", 0.6348, 0.2207, 0.4242], ["O", 0.0758, 0.82, 0.4918], ["N", 0.5135, 0.2307, 0.0008], ["Si", 0.4231, 0.6487, 0.8833], ["N", 0.7786, 0.7323, 0.0698], ["N", 0.8122, 0.8479, 0.5146], ["O", 0.238, 0.9133, 0.6829], ["O", 0.6597, 0.9832, 0.6075], ["N", 0.3413, 0.9327, 0.4634], ["Sc", 0.4575, 0.1563, 0.1658], ["Si", 0.6848, 0.2652, 0.7119], ["O", 0.1505, 0.1829, 0.7495], ["O", 0.6846, 0.6706, 0.6474], ["O", 0.2343, 0.6957, 0.2041], ["Si", 0.05, 0.4045, 0.6381], ["O", 0.5376, 0.5341, 0.2271], ["O", 0.1424, 0.4451, 0.3691], ["Si", 0.9095, 0.3027, 0.8386], ["Si", 0.5154, 0.402, 0.2823], ["O", 0.1411, 0.9566, 0.3085], ["O", 0.9572, 0.0215, 0.6923], ["O", 0.8356, 0.4028, 0.909], ["O", 0.8772, 0.8141, 0.2673], ["N", 0.0176, 0.8103, 0.0819], ["N", 0.2769, 0.5628, 0.5325]]}, "structure_after_r2scan": {"lattice_angstrom": [[11.563, -0.14, -0.229], [-0.14, 11.254, 0.055], [-0.229, 0.055, 11.577]], "sites_fractional": [["N", 0.3069, 0.9087, 0.0741], ["O", 0.1587, 0.3902, 0.146], ["O", 0.3775, 0.744, 0.5969], ["N", 0.6003, 0.146, 0.7406], ["Sc", 0.6621, 0.4913, 0.5316], ["Sc", 0.3063, 0.9062, 0.852], ["Sc", 0.2235, 0.2978, 0.3031], ["Sc", 0.9364, 0.1601, 0.5864], ["N", 0.2222, 0.3462, 0.9289], ["Si", 0.3563, 0.8851, 0.5996], ["O", 0.0561, 0.0631, 0.493], ["Si", 0.2386, 0.0396, 0.0473], ["Si", 0.4569, 0.9026, 0.0768], ["O", 0.1376, 0.5718, 0.0236], ["Sc", 0.2076, 0.8012, 0.3744], ["Si", 0.994, 0.8498, 0.9385], ["Sc", 0.3636, 0.4542, 0.6603], ["O", 0.4061, 0.5267, 0.8196], ["O", 0.4927, 0.5462, 0.5633], ["Sc", 0.6958, 0.9327, 0.1868], ["O", 0.5456, 0.0212, 0.1055], ["Sc", 0.0098, 0.974, 0.1917], ["O", 0.7214, 0.8202, 0.825], ["Sc", 0.0679, 0.0786, 0.8629], ["O", 0.3046, 0.726, 0.8922], ["O", 0.5084, 0.7258, 0.7877], ["Sc", 0.4157, 0.3759, 0.9334], ["Si", 0.146, 0.5383, 0.4608], ["O", 0.3486, 0.489, 0.0627], ["O", 0.3886, 0.6943, 0.3725], ["N", 0.7785, 0.6097, 0.4598], ["O", 0.9171, 0.9658, 0.9059], ["O", 0.9216, 0.7358, 0.8808], ["Sc", 0.1899, 0.7483, 0.035], ["O", 0.1883, 0.4046, 0.6914], ["O", 0.9382, 0.5977, 0.1851], ["N", 0.2601, 0.1576, 0.4154], ["O", 0.5899, 0.7684, 0.4652], ["O", 0.8447, 0.0151, 0.1532], ["Si", 0.9069, 0.7326, 0.1493], ["Si", 0.717, 0.7317, 0.5141], ["Si", 0.7419, 0.9707, 0.4761], ["O", 0.4715, 0.9168, 0.9323], ["Si", 0.6288, 0.2994, 0.0746], ["N", 0.6314, 0.4406, 0.0144], ["O", 0.7967, 0.1101, 0.4829], ["O", 0.4357, 0.0513, 0.2997], ["N", 0.6631, 0.9739, 0.3495], ["Si", 0.2149, 0.4528, 0.0277], ["O", 0.2604, 0.0658, 0.907], ["Si", 0.3803, 0.0761, 0.4254], ["Sc", 0.8449, 0.1102, 0.0086], ["Si", 0.2213, 0.2976, 0.7912], ["O", 0.7132, 0.032, 0.9204], ["N", 0.5123, 0.8039, 0.1792], ["O", 0.2802, 0.1598, 0.1198], ["O", 0.4545, 0.9613, 0.6785], ["O", 0.6508, 0.3892, 0.7767], ["Si", 0.5497, 0.0611, 0.6296], ["Sc", 0.6318, 0.6086, 0.0861], ["O", 0.4887, 0.656, 0.0052], ["Si", 0.7076, 0.4583, 0.8929], ["O", 0.0504, 0.5342, 0.5628], ["Sc", 0.0948, 0.2244, 0.0895], ["O", 0.3936, 0.3397, 0.2705], ["O", 0.1194, 0.8652, 0.8806], ["N", 0.8281, 0.2179, 0.7523], ["O", 0.0075, 0.3116, 0.556], ["Si", 0.7901, 0.7286, 0.9234], ["O", 0.0992, 0.6446, 0.3713], ["N", 0.0925, 0.0435, 0.0491], ["N", 0.603, 0.2844, 0.2202], ["Si", 0.3956, 0.637, 0.5043], ["Sc", 0.0771, 0.9298, 0.6096], ["O", 0.5811, 0.3911, 0.4087], ["O", 0.692, 0.3091, 0.576], ["Sc", 0.5554, 0.0853, 0.9169], ["O", 0.9838, 0.4089, 0.7607], ["N", 0.0738, 0.1697, 0.2628], ["O", 0.7442, 0.2336, 0.0479], ["O", 0.3614, 0.3018, 0.7652], ["Sc", 0.9277, 0.7212, 0.4257], ["Sc", 0.0987, 0.5525, 0.2124], ["Si", 0.6428, 0.7066, 0.771], ["Sc", 0.5031, 0.8716, 0.355], ["Sc", 0.4049, 0.647, 0.193], ["Sc", 0.7829, 0.009, 0.7691], ["N", 0.9812, 0.2235, 0.94], ["N", 0.7042, 0.6107, 0.8729], ["N", 0.5018, 0.1279, 0.5059], ["Si", 0.1314, 0.0894, 0.3755], ["Sc", 0.642, 0.2107, 0.4212], ["O", 0.0829, 0.8082, 0.4981], ["N", 0.506, 0.2362, 0.0051], ["Si", 0.4241, 0.657, 0.8787], ["N", 0.7761, 0.7414, 0.0688], ["N", 0.8189, 0.8461, 0.509], ["O", 0.2437, 0.9086, 0.6783], ["O", 0.6677, 0.9798, 0.6044], ["N", 0.347, 0.9277, 0.4608], ["Sc", 0.4506, 0.1719, 0.1711], ["Si", 0.6919, 0.2636, 0.712], ["O", 0.1381, 0.1897, 0.7478], ["O", 0.6834, 0.6739, 0.6456], ["O", 0.2325, 0.6905, 0.1987], ["Si", 0.051, 0.4131, 0.6424], ["O", 0.5389, 0.5309, 0.2244], ["O", 0.1363, 0.4355, 0.3624], ["Si", 0.9121, 0.313, 0.8425], ["Si", 0.5262, 0.395, 0.2778], ["O", 0.1412, 0.952, 0.3172], ["O", 0.9568, 0.0166, 0.6985], ["O", 0.8372, 0.4126, 0.9081], ["O", 0.9025, 0.809, 0.2696], ["N", 0.0177, 0.8079, 0.0796], ["N", 0.2791, 0.5454, 0.5208]]}, "run_times": ["r²SCAN and HSE06 on the channel's crystal in our DFT code (4 atoms): 11 s on 16 vCPUs (Intel Xeon).", "melt, quench and vibrations of the glass with PET-MAD, 6 runs (116 atoms): 2,148 to 4,333 s each on 4 vCPUs (AMD EPYC).", "r²SCAN relaxation of the glass in our DFT code, 6 runs (116 atoms): 137 to 401 s each on 16 vCPUs (AMD EPYC, Intel Xeon).", "levels of the glass in our DFT code, once with HSE06 and twice with dielectric-dependent PBE0, 6 runs (116 atoms): 233 to 393 s each on 16 vCPUs (AMD EPYC, Intel Xeon).", "melt and quench of the insulator on the channel with PET-MAD, 10 runs (297 atoms): 944 to 4,767 s each on 16 vCPUs (AMD EPYC, Intel Xeon).", "r²SCAN relaxation of the stack in our DFT code, 10 runs (387 atoms): 344 to 1,534 s each on 16 vCPUs (AMD EPYC, Intel Xeon)."]}